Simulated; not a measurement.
{"formula": "BaCaPt4", "space_group": "F-43m", "property": "optical response and colour of a metal", "method": {"name": "r²SCAN", "program": "dft", "known_error": "In our tests on 21 metals, its reflectance near 633 nm missed the measured one by 4 percentage points in the median, but by 19 to 28 in copper, TiN and AuAl₂, and in an earlier test by 38 in VN."}, "notes": ["The spectrum is that of independent particles, without local fields or spin–orbit coupling. The free electrons' damping isn't calculated, but taken as 0.1 eV. The transitions between bands are smeared by 0.1 eV, and their lifetimes, which would smooth peaks and dips, are left out.", "A reflectance is a flat surface's at normal incidence, and the colour is that of its mirror reflection in daylight. They and ε are means over polarisations. The film is free-standing and has that mean ε, and the sunlight is AM1.5G. The sphere is far smaller than the wavelength, and a value for a range is a mean over photon energy. The dip is the lowest clear local minimum from 390 to 750 nm, and its place is only rough.", "The lowest plasmon is taken as the first energy at which ε₁ rises through zero with an ε₂ under 2, or under 5 if that zero is sharp. The strongest peak of energy loss can lie far higher. Over 8 eV ε₁ often grazes zero, so the plasmon can be many eV wide, and another zero could have counted. Its energy hasn't been tested against measurement."], "values": {"unscreened_plasma_energy_of_free_electrons_eV": 4.16, "lowest_plasmon_eV": 11.27, "interband_onset_eV": null, "reflectance_percent": {"450 nm": 39, "550 nm": 65, "633 nm": 65, "650 nm": 65}, "permittivity_at_633_nm": {"ε1": -8.8, "ε2": 26}, "dip_in_reflectance": {"wavelength_nm": 440, "reflectance_percent": 39}, "interband_ε2": {"0.5 eV": 45, "0.75 eV": 24, "1 eV": 18, "1.25 eV": 21, "1.5 eV": 28, "2 eV": 25, "3 eV": 11, "5 eV": 6.5}, "plasmonic_quality_−ε1/ε2_at_633_nm": 0.33, "colour_CIELAB": {"L*": 83, "a*": -6, "b*": 20, "C*": 20}, "sunlight_absorbed_by_an_opaque_piece_percent": 42, "daylight_through_a_10_nm_film_percent": 25, "absorption_of_a_small_sphere_in_water_um2_per_um3": {"400 to 700 nm": 20, "700 to 1350 nm": 4.9}, "mean_interband_ε2_from_800_to_2500_nm": 24}, "structure": {"cell": {"a": 7.832}, "sites": [["Ba", "4a", 0, 0, 0], ["Ca", "4c", 0.25, 0.25, 0.25], ["Pt", "16e", 0.6245, 0.6245, 0.6245]], "relaxed_in": "r²SCAN", "starting_structure": "a calculated one from the Alexandria database"}, "ground_state": {"method": "r²SCAN", "program": "dft", "energy_above_hull_meV_per_atom": 50, "magnetic_order": "none"}, "notes_on_the_results": {"notes": ["The mean ε₁ first rises through zero at 1.01 eV, but with an ε₂ of 20 that is too damped to count as a plasmon. The lowest zero that is sharp, or has little loss, is the plasmon at 11.27 eV.", "Up to 8 eV, the mean ε₂ of the transitions between bands has local peaks of 36 at 1.8 eV, 11 at 3.4 eV and 7.5 at 6.9 eV. It is already over 1 at 0.3 eV, the lowest energy that is looked at, so no onset is given. A clear window, in which it stays under 1 just above the plasmon, is looked for only where the plasmon lies under 5 eV.", "Between 0.5 and 5 eV, a small sphere of it in water absorbs with its most prominent peak at 2.64 eV, where its cross-section for each volume is 35 μm² per μm³ and ε is −2.6 + 8.0i. By 5 eV that cross-section has risen further, to 72. The sphere's plasmon needs ε₁ near −3.5 and a small ε₂."]}, "run_times": {"this_property": ["r²SCAN single point with independent-particle optics (6 atoms, 8×8×8 k-mesh, 113 bands, k·p interpolation between the k-points): 32 s on 4 vCPUs (AMD EPYC)."]}}